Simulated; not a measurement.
{"formula": "Sr2Pd4ZnIn3", "space_group": "P-4m2", "property": "plasma frequency and Fermi velocity", "method": {"name": "r²SCAN", "program": "The DFT code and BoltzTraP2 26.3.1", "known_error": "In our tests on 28 metals, its plasma frequencies missed the measured ones by 13% in the median and were mostly too high, most of all in the magnets Fe and FeSn, at 1.7 and 2.6 times the measured."}, "notes": ["BoltzTraP2 interpolated the bands from 234 irreducible k-points. The sums over the Fermi surface are at 300 K, without spin–orbit coupling. The plasma frequency is Drude's, unscreened. All electrons are taken to have one mean free path λ, which isn't calculated. Correlations that make electrons heavier are left out."], "values": {"plasma_frequency_eV": 4.66, "rms_fermi_velocity_1e5_m_per_s": 6.37, "resistivity_times_mean_free_path_1e-16_ohm_m2": 15.2, "lowest_plasma_frequency_eV": 3.27, "highest_plasma_frequency_eV": 5.21, "resistivity_times_mean_free_path_along_best_axis_1e-16_ohm_m2": 12.2, "resistivity_times_mean_free_path_along_worst_axis_1e-16_ohm_m2": 30.0}, "structure": {"cell": {"a": 4.737, "c": 10.124}, "sites": [["Sr", "2g", 0, 0.5, 0.2439], ["Pd", "1a", 0, 0, 0], ["Pd", "1b", 0.5, 0.5, 0], ["Pd", "2g", 0, 0.5, 0.6138], ["Zn", "1c", 0.5, 0.5, 0.5], ["In", "1d", 0, 0, 0.5], ["In", "2g", 0, 0.5, 0.8756]], "relaxed_in": "r²SCAN", "starting_structure": "a calculated one from the Alexandria database"}, "ground_state": {"method": "r²SCAN", "program": "dft", "energy_above_hull_meV_per_atom": 54, "magnetic_order": "none"}, "notes_on_the_results": {"notes": ["The plasma frequency is 5.21 eV in the ab plane and 3.27 along c, with a root mean square of 4.66. On their own k-mesh, these sums have 0.47 states per eV and atom at the Fermi level.", "The resistivity times λ is 12.2 × 10⁻¹⁶ Ω m² in the ab plane and 30.0 along c, with a harmonic mean of 15.2."]}, "run_times": {"this_property": ["r²SCAN single point with band energies (10 atoms, 196 k-points, bands at 42 k-points): 29 s on 4 vCPUs (AMD EPYC).", "r²SCAN single point with band energies, 4 runs (10 atoms, 196 k-points): from 18 s (bands at 105 k-points) to 37 s (bands at 320 k-points) on 16 vCPUs (AMD EPYC), summing to 1.7 min.", "BoltzTraP2, band interpolation and Boltzmann transport, 3 runs (10 atoms, 10 bands): from 6 s (42 irreducible k-points) to 7 s (234 irreducible k-points) on 4 vCPUs (Intel Xeon), summing to 19 s.", "Together these used 31 vCPU-minutes."]}}